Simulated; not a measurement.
{"formula": "Ga8As7P", "space_group": "F-43m", "property": "point defect", "of": {"defect": "C on P's site"}, "method": {"name": "r²SCAN supercell at one k-point, searched from several starting structures in PBEsol, corrected for its size, and set against HSE06's band edges", "program": "VASP 6.6.1, with our DFT code for the band edges and the permittivity, and pydefect 0.10.1 for the correction", "known_error": "Twenty-four acceptors' levels were 0.26 eV from measured ones on average, and mostly too deep; formation energies were 0.5 eV off for Schottky and Frenkel pairs, nearly all in halides, and a like calculation of neutral oxygen vacancies was 0.8 eV off."}, "notes": ["Charges from +1 to −1 were calculated, in a supercell of 64 atoms whose images lie 11.3 Å apart. There, at one mean-value k-point, away from Γ, VASP relaxed five defect structures with PBEsol, and then, with r²SCAN, the best at each charge that the defect held. A relaxation stops, often at its first step in the second functional, once it is predicted to gain under 4 meV more in the first or 8 meV in the second, and that gain is counted. One that runs out of steps may have up to 50 meV left. The size correction (after Kumagai and Oba) uses a static permittivity of 13.2.", "Only the nearest neighbours are listed, so longer bonds may be left out.", "The remaining notes are on the crystal's structure and ground state.", "The gap in r²SCAN is typically 20 to 30% too narrow, by our tests."], "structure": {"cell": {"a": 11.278}, "sites": [["Ga", "16e", 0.1251, 0.1251, 0.1251], ["Ga", "16e", 0.6227, 0.6227, 0.6227], ["As", "4a", 0, 0, 0], ["As", "24g", -0.0001, 0.25, 0.25], ["P", "4b", 0.5, 0.5, 0.5]], "relaxed_in": "r²SCAN", "starting_structure": "an ordered model of a disordered alloy, made by putting other elements into a structure from the Materials Project or the Crystallography Open Database and relaxing it with the learned potential PET-OMat"}, "values": {"host_band_gap_eV": 1.49, "stable_charges": [0, -1], "transition_levels": [{"charges": "0/-1", "above_valence_band_eV": 0.03, "below_conduction_band_eV": 1.46, "kind": "shallow acceptor"}], "formation_energy_with_fermi_level_at_valence_band_top_eV": {"0": 2.21, "-1": 2.24}, "formation_energy_with_fermi_level_in_mid_gap_eV": 1.5, "growth_for_these_energies": {"favours_the_defect": "most", "chemical_potentials_from_elements_at_0_K_eV": {"C": 0.0, "P": -1.05}, "in_equilibrium_with": ["elemental C", "elemental Ga", "solid GaAs from the Materials Project"]}}, "ground_state": {"method": "r²SCAN", "program": "our DFT code", "energy_above_hull_meV_per_atom": 3, "magnetic_order": "none"}, "notes_on_the_results": {"notes": ["Aligned by the mean electrostatic potential, HSE06's valence-band top lies 0.17 eV below r²SCAN's, and its conduction-band bottom 0.24 eV above r²SCAN's, whose gap is 1.08 eV with the supercell's settings. Unless it is said below, a deep level stays put while those edges move, so its depth changes by that edge's shift.", "The level (0/−1) is shallow: no deeper state of its hole was found by a search that began in PBEsol, and a hydrogen-like model with a calculated band mass of 0.43 free-electron masses binds it by roughly 0.034 eV.", "At a charge of −1, it has 4 Ga at 2.06 Å, where P had 4 Ga at 2.40 Å.", "These energies put the crystal 3 meV per atom above its competing phases of other formulas, which is within the functional's error, so it is taken as level with them, which narrows the chemical potentials' range or fixes them."]}, "run_times": {"this_property": ["Our DFT code, r²SCAN single point (16 atoms, 3×3×3 k-mesh): 8 s on 4 vCPUs (AMD EPYC).", "Our DFT code, HSE06 single point (16 atoms, 4×4×4 k-mesh): 50 s on 16 vCPUs (AMD EPYC).", "Our DFT code, r²SCAN single point with band energies (16 atoms, 4×4×4 k-mesh, bands at 4 k-points): 12 s on 4 vCPUs (AMD EPYC).", "Our DFT code, r²SCAN DFPT Γ-point phonons, permittivity and Born charges with their ground state (16 atoms, 4×4×4 k-mesh, 7×7×7 k-mesh for the density and further k-points of its own for the field's response): 97 s on 16 vCPUs (AMD EPYC).", "pydefect, finite-size charge corrections, 4 runs: 2 to 3 s each on 4 vCPUs, summing to 10 s.", "Its runs, timed or not, include those on the perfect crystal, and any on an element, but not those behind its hull of competing phases."]}}